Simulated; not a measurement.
{"formula": "CrPaO5", "space_group": "C2", "property": "band gap", "method": {"name": "HSE06, without phonons or spin–orbit coupling, but for the values that name the coupling", "program": "dft", "known_error": "In our tests on 44 magnetic insulators of 3d metals, HSE06 missed the measured gap, mostly an edge of absorption, by 0.7 eV on average, and was usually too wide."}, "notes": ["Whether the gap is direct is judged in the zone of the magnetic cell, which is twice as large as the crystal's primitive cell and folds its bands.", "That is with the moments along c, and is only an estimate, since a magnet's band edges may be other states in the two methods.", "The remaining notes are on the crystal's structure and ground state.", "Few compounds of Pa have been made, so a missing competing phase is likelier than usual.", "r²SCAN can choose the wrong magnetic order, or give one to a crystal that really has none."], "structure": {"cell": {"a": 8.561, "b": 6.339, "c": 7.282, "beta": 115.15}, "sites": [["Cr", "4c", 0.0002, 0, 0.2517], ["Pa", "2a", 0, 0.5598, 0], ["Pa", "2b", 0, 0.4534, 0.5], ["O", "2a", 0, 0.9163, 0], ["O", "2b", 0, 0.0908, 0.5], ["O", "4c", 0.0105, 0.7195, 0.7097], ["O", "4c", 0.0181, 0.3258, 0.221], ["O", "4c", 0.2187, 0.0527, 0.8719], ["O", "4c", 0.2258, 0.0093, 0.3599]], "relaxed_in": "r²SCAN", "starting_structure": "a calculated one from the Alexandria database"}, "values": {"band_gap_eV": 2.0, "gap_type": "indirect", "least_direct_gap_eV": 2.15, "band_gap_with_spin_orbit_eV": 1.97}, "ground_state": {"method": "r²SCAN", "program": "dft", "energy_above_hull_meV_per_atom": 146, "band_gap_eV": 0.71, "band_gap_with_spin_orbit_eV": 0.68, "magnetic_order": "antiferromagnetic", "kind_of_order_is_decided_in_this_method": false}, "notes_on_the_results": {"notes": ["The gap with spin–orbit coupling is HSE06's, less the 0.03 eV that the coupling takes from the gap in r²SCAN on this structure.", "The remaining notes are on the crystal's structure and ground state.", "The crystal's relaxation began in space group C2/c with 14 atoms in the primitive cell, and didn't keep that symmetry."]}, "run_times": {"this_property": ["HSE06 single point with band energies (28 atoms, 30 k-points, bands at 7 k-points, spin-polarised): 15 min on 16 vCPUs (Intel Xeon)."]}}